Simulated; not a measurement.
{"series": "Loss of an alkene from OiPr in Ta(OiPr)3Z (Z doubly bound), in the gas", "what_changes": "the ligand Z, which stays", "about": "These values are gathered from the members' own records, and the series may have further members that aren't given here. A pair of members is compared in the methods that have both. The methods disagree on it if two put it in opposite orders, each by more than any stated margin, and it's otherwise too close to tell if one is within that margin. Signs are counted likewise. A percentage is null where the mean size is within the margin. Agreement between methods doesn't show that they're right.", "quantities": [{"quantity": "the reaction's enthalpy at 298 K, in kJ/mol", "methods_and_checks": ["Single points, in Gaussian bases, on PBE0-D3(BJ) structures, with shared vibrational and spin–orbit terms. CCSD(T) is in a triple-zeta basis, with MP2's correction to quadruple zeta. A member may never have been made. The check that follows covers only the members that are marked as within it. On 16 measured enthalpies of reductive elimination (of H2, CH4, SiH4 or a halogen, mostly from groups 13 and 14), ωB97M-V is off by a mean of 11 kJ/mol (3.7%), and passes the marks that were set beforehand."], "members": [{"member": "TaO(OiPr)3 (Z = O)", "ωB97M-V": 71.8, "PBE0-D3(BJ)": 80.4, "r²SCAN-D4": 75.7, "ωB97M(2)": 76.4, "CCSD(T)": 71.7}, {"member": "Ta(NEt)(OiPr)3 (Z = NEt, ethylimido)", "ωB97M-V": 73.0, "PBE0-D3(BJ)": 81.5, "r²SCAN-D4": 76.5, "ωB97M(2)": 77.5, "CCSD(T)": 72.9}, {"member": "Ta(NtBu)(OiPr)3 (Z = NtBu, tert-butylimido)", "ωB97M-V": 74.1, "PBE0-D3(BJ)": 82.6, "r²SCAN-D4": 76.8, "ωB97M(2)": 77.7}], "agreement": {"margin": 4.0, "all methods": {"on_each_member's_sign": {"agree": 3, "disagree": 0}, "on_each_pair's_order": {"agree": 0, "disagree": 0, "too_close_to_tell": 3}}, "PBE0-D3(BJ) against ωB97M-V": {"on_each_member's_sign": {"agree": 3, "disagree": 0}, "on_each_pair's_order": {"agree": 0, "disagree": 0, "too_close_to_tell": 3}, "mean_difference": 8.53, "mean_absolute_difference_as_percent_of_the_mean_size": 11.7, "mean_absolute_difference_in_changes_between_members_as_percent_of_their_mean_size": null}, "r²SCAN-D4 against ωB97M-V": {"on_each_member's_sign": {"agree": 3, "disagree": 0}, "on_each_pair's_order": {"agree": 0, "disagree": 0, "too_close_to_tell": 3}, "mean_difference": 3.37, "mean_absolute_difference_as_percent_of_the_mean_size": 4.6, "mean_absolute_difference_in_changes_between_members_as_percent_of_their_mean_size": null}, "ωB97M(2) against ωB97M-V": {"on_each_member's_sign": {"agree": 3, "disagree": 0}, "on_each_pair's_order": {"agree": 0, "disagree": 0, "too_close_to_tell": 3}, "mean_difference": 4.23, "mean_absolute_difference_as_percent_of_the_mean_size": 5.8, "mean_absolute_difference_in_changes_between_members_as_percent_of_their_mean_size": null}, "CCSD(T) against ωB97M-V": {"on_each_member's_sign": {"agree": 2, "disagree": 0}, "on_each_pair's_order": {"agree": 0, "disagree": 0, "too_close_to_tell": 1}, "mean_difference": -0.1, "mean_absolute_difference_as_percent_of_the_mean_size": 0.1, "mean_absolute_difference_in_changes_between_members_as_percent_of_their_mean_size": null}}}, {"quantity": "the saddle point's enthalpy over the separate reactants at 298 K, in kJ/mol", "methods_and_checks": ["Single points, in Gaussian bases, on PBE0-D3(BJ) structures, with shared vibrational and spin–orbit terms. CCSD(T) is in a triple-zeta basis, with MP2's correction to quadruple zeta. A member may never have been made. The check that follows covers only the members that are marked as within it. A check on 9 measured activation energies (of β-hydride elimination from alkyls of B, Al and Ga, and of the decay of SiH4, Si2H6 and GeH4) missed its marks, as only 5 gave a saddle in PBE0. With ωB97M-V added for such saddles, 9 of the same cases give one, and ωB97M-V is off by a mean of 10 kJ/mol (6.3%), and most on Si2H6, whose saddle lies under its products. Its changes between like molecules are 83% off, and too few are clear for a verdict."], "members": [{"member": "TaO(OiPr)3 (Z = O)", "ωB97M-V": 240.9, "PBE0-D3(BJ)": 234.2, "r²SCAN-D4": 217.1, "ωB97M(2)": 241.7, "CCSD(T)": 247.3}, {"member": "Ta(NEt)(OiPr)3 (Z = NEt, ethylimido)", "ωB97M-V": 255.6, "PBE0-D3(BJ)": 247.9, "r²SCAN-D4": 230.5, "ωB97M(2)": 255.4, "CCSD(T)": 259.6}, {"member": "Ta(NtBu)(OiPr)3 (Z = NtBu, tert-butylimido)", "ωB97M-V": 256.0, "PBE0-D3(BJ)": 248.4, "r²SCAN-D4": 230.5, "ωB97M(2)": 255.2}], "agreement": {"margin": 4.0, "all methods": {"on_each_member's_sign": {"agree": 3, "disagree": 0}, "on_each_pair's_order": {"agree": 2, "disagree": 0, "too_close_to_tell": 1}}, "PBE0-D3(BJ) against ωB97M-V": {"on_each_member's_sign": {"agree": 3, "disagree": 0}, "on_each_pair's_order": {"agree": 2, "disagree": 0, "too_close_to_tell": 1}, "mean_difference": -7.33, "mean_absolute_difference_as_percent_of_the_mean_size": 2.9, "mean_absolute_difference_in_changes_between_members_as_percent_of_their_mean_size": 6.6}, "r²SCAN-D4 against ωB97M-V": {"on_each_member's_sign": {"agree": 3, "disagree": 0}, "on_each_pair's_order": {"agree": 2, "disagree": 0, "too_close_to_tell": 1}, "mean_difference": -24.8, "mean_absolute_difference_as_percent_of_the_mean_size": 9.9, "mean_absolute_difference_in_changes_between_members_as_percent_of_their_mean_size": 11.3}, "ωB97M(2) against ωB97M-V": {"on_each_member's_sign": {"agree": 3, "disagree": 0}, "on_each_pair's_order": {"agree": 2, "disagree": 0, "too_close_to_tell": 1}, "mean_difference": -0.0667, "mean_absolute_difference_as_percent_of_the_mean_size": 0.2, "mean_absolute_difference_in_changes_between_members_as_percent_of_their_mean_size": 10.6}, "CCSD(T) against ωB97M-V": {"on_each_member's_sign": {"agree": 2, "disagree": 0}, "on_each_pair's_order": {"agree": 1, "disagree": 0}, "mean_difference": 5.2, "mean_absolute_difference_as_percent_of_the_mean_size": 2.1, "mean_absolute_difference_in_changes_between_members_as_percent_of_their_mean_size": 16.3}}}]}